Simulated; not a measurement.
{"formula": "MnSb2F12", "space_group": "P-1", "property": "effective masses", "method": {"name": "r²SCAN+U+rVV10 without spin–orbit coupling or phonons, as the bare bands' conductivity masses, averaged over each edge's carriers at 300 K", "program": "The DFT code and BoltzTraP2 26.3.1"}, "notes": ["A carrier's mass is the harmonic mean over directions.", "The distance to the next band is the least at one k-point, among the states within 0.1 eV of the edge.", "The moments are held in their order, which a real crystal may have lost at 300 K. Another order, even of nearly the same energy, can halve or double a heavy mass.", "Values are capped at 50 mₑ. A heavier mass is only rough, and the interpolation's noise can make it far too light.", "These masses can depend strongly on the U, and with the same U two codes differed by a quarter in one of our tests. Real carriers in such a crystal may hop as small polarons, which are left out.", "The remaining notes are on the crystal's structure and ground state.", "A crystal with this formula and space group has been made, but this one began from another, predicted structure, and needn't have the same arrangement of atoms.", "In our tests on five chlorides and bromides, the gap in r²SCAN with a U was up to 1.5 eV too narrow. We have tested no fluoride, whose gap may be several eV too narrow.", "r²SCAN+U+rVV10 can choose the wrong magnetic order, or give one to a crystal that really has none."], "caution": "Some of these results are doubtful; see the notes after them.", "structure": {"cell": {"a": 5.007, "b": 5.01, "c": 9.334, "alpha": 79.96, "beta": 84.71, "gamma": 60.21}, "sites": [["Mn", "1a", 0, 0, 0], ["Sb", "2i", 0.3294, 0.2485, 0.2698], ["F", "2i", -0.0053, 0.7796, 0.6302], ["F", "2i", 0.0395, 0.5945, 0.1323], ["F", "2i", 0.3205, -0.0011, 0.1328], ["F", "2i", 0.3348, 0.535, 0.369], ["F", "2i", 0.3643, 0.7205, 0.8674], ["F", "2i", 0.3528, 0.1071, 0.6304]], "relaxed_in": "r²SCAN+U+rVV10 (U = 1.7 eV on Mn)", "starting_structure": "a calculated one from the Alexandria database"}, "values": {"electron_mass_mₑ": 0.77, "electron_masses_by_direction_mₑ": {"at 16° from c": 0.75, "across that direction": 0.78}, "electron_mass_within_layers_mₑ": 0.78, "electron_density_of_states_mass_mₑ": 0.75, "effective_density_of_conduction_states_at_300_K_per_cm3": 1.6e+19, "distance_to_the_next_conduction_band_of_its_spin_eV": 0.94, "hole_mass_mₑ": 28, "hole_masses_by_direction_mₑ": {"along b": 9.5, "at 17° from the normal to the bc plane": "over 50", "at 17° from the normal to the ab plane": "over 50"}, "hole_mass_within_layers_mₑ": 19, "hole_density_of_states_mass_mₑ": 17, "effective_density_of_valence_states_at_300_K_per_cm3": 1.8e+21, "distance_to_the_next_valence_band_of_its_spin_eV": 0.0}, "ground_state": {"method": "r²SCAN+U+rVV10", "program": "dft", "energy_above_hull_meV_per_atom": 0, "magnetic_order": "antiferromagnetic"}, "notes_on_the_results": {"notes": ["Holes: 9.47 mₑ along b, 690 at 17° from the normal to the bc plane and 770 at 17° from the normal to the ab plane, with a harmonic mean of 27.7. Within the layers the mass runs from 9.48 mₑ along b to 690 normal to the bc plane, with a harmonic mean of 18.7, or 15.9 with the heavier counted as 50. Their density-of-states mass, with all bands and valleys, is 17.0 mₑ. At the edge's own wavevector, the next band of its spin lies 0.09 eV lower. Among the states within 0.1 eV of the edge, that vertical distance falls to zero.", "The magnetic cell is twice as large as the crystal's primitive cell. That folds the bands, so the next band can be the same one, brought from another wavevector."], "on_the_method": {"known_error": "We have no test on magnets or on bands as narrow as its holes', whose masses depend strongly on the functional and the U, and whose real carriers often hop as small polarons."}}, "run_times": {"this_property": ["r²SCAN+U+rVV10 single point with band energies, 5 runs (30 atoms, 112 k-points, spin-polarised): from 46 s (bands at 68 k-points) to 95 s (bands at 320 k-points) on 16 vCPUs (AMD EPYC), summing to 6.0 min.", "BoltzTraP2, band interpolation and Boltzmann transport (30 atoms, 6 bands, 501 irreducible k-points): 5 s on 4 vCPUs (AMD EPYC).", "Together these used 97 vCPU-minutes."]}}